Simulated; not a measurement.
{"formula": "Cs3Pb2NpTe6", "space_group": "C2/m", "property": "magnetic ordering temperature, exchange couplings and magnons", "method": {"name": "r²SCAN linear response, with a classical Monte Carlo", "program": "The DFT code and UppASD 6.0.2", "known_error": "Our tests had too few crystals with such spins to give its error."}, "notes": ["These values belong to the calculated collinear order, which may well not be the real one, and another order would have others.", "The spins are turned slightly, with all the electrons free to relax, and the energy is mapped on E = −Σ J e·e over pairs of unit vectors, so a positive J favours parallel spins.", "The response is on a k-mesh of 32 points, with 252 empty bands and a smearing of 0.05 eV.", "The Curie–Weiss temperature is much rougher than an ordering temperature, and can have the wrong sign where couplings compete.", "The remaining notes are on the crystal's structure and ground state.", "A partly filled 5f shell has several states in r²SCAN, and a calculation can end in one that is up to 0.1 eV per atom above the lowest, with another gap and another ranking of the magnetic orders.", "The ground state's moments on neptunium are the spins alone, without the orbital moments that spin–orbit coupling brings. The real moments on neptunium, and their order, may be quite different, or they may vanish.", "Without spin–orbit coupling, the gap in r²SCAN+rVV10 of a compound of Pb, Bi or Po can be far wider than the real one, as it is in PbTe and Bi₂Te₃.", "r²SCAN+rVV10 can choose the wrong magnetic order, or give one to a crystal that really has none."], "caution": "Some of these results are doubtful; see the notes after them.", "structure": {"cell": {"a": 8.149, "b": 13.895, "c": 9.107, "beta": 106.78}, "sites": [["Cs", "2a", 0, 0, 0], ["Cs", "4g", 0, 0.3237, 0], ["Pb", "4h", 0, 0.1647, 0.5], ["Np", "2d", 0, 0.5, 0.5], ["Te", "4i", 0.251, 0, 0.6952], ["Te", "8j", 0.2199, 0.3441, 0.6916]], "relaxed_in": "r²SCAN+rVV10", "starting_structure": "a calculated one from the Alexandria database"}, "values": {"neel_temperature_K": null}, "ground_state": {"method": "r²SCAN+rVV10", "program": "dft", "energy_above_hull_meV_per_atom": 60, "magnetic_order": "antiferromagnetic"}, "notes_on_the_results": {"notes": ["Because of the f moments of Np, none of the figures below is given as a value.", "In this calculation it is a metal, although the ground state has a gap, so what follows are a metal's couplings and may be far from the insulator's. Its spins are Np 2.27 μB, with what they induce around them. Spin–orbit coupling is left out, and the functional describes the f moments of Np badly, so what follows may be far from the truth.", "The chief couplings in meV, each with the first atom's number of such neighbours and how their spins lie: Np–Np +2.63 (2 at 8.05 Å, opposed), +1.28 (2 at 8.05 Å, parallel), +0.46 (2 at 8.15 Å, opposed), +0.24 (2 at 9.11 Å, parallel). They are chosen by strength, number and nearness, and the strongest left out is Np–Np +1.07 (2 at 13.90 Å, opposed).", "All of one atom's couplings add up to: Np −2.87 meV. In such a sum each counts as positive where it favours this order. The model fades them out between 7 and 14 Å, and each sum is of the faded ones, though the chief couplings are given whole. Pairs that the crystal's symmetry relates have different couplings in this order, which no Heisenberg model on a rigid lattice would give. The couplings are therefore averaged, and then add up to: Np −0.45 meV. In the model, parallel spins lie 4.6 meV per spin below this order, with the structure held.", "Cooled in UppASD, the model ends in another collinear order, 4.6 meV per spin below this order. In that state the Np–Np pairs at 8.05 Å that are opposed in this order have a mean cosine of +1.00, and the Np–Np pairs at 8.15 Å that are opposed in this order have a mean cosine of +1.00. That is for the averaged couplings. With those that were calculated, a small turn lowers this order's energy markedly, so a canted state or another order may lie lower.", "In a classical Monte Carlo (UppASD) the cooled state orders at 21 K, against 34 K in mean field. That state isn't the collinear order that was calculated. Couplings from small turns may not hold so far from the calculated order, so they suggest only that turning some spins would lower it. The Curie–Weiss temperature is +34 K."]}, "run_times": {"this_property": ["r²SCAN single point (24 atoms, 18 k-points, spin-polarised, light settings): 2.4 min on 16 vCPUs (Intel Xeon).", "r²SCAN single point with exchange couplings (24 atoms, 32 k-points, spin-polarised): 17 min on 32 vCPUs (Intel Xeon).", "UppASD, classical Heisenberg Monte Carlo temperature scan with the model's ground state (2 spins and 22 couplings per cell, supercells of some thousands of spins): 36 s on 16 vCPUs (AMD EPYC).", "Together these used 9.6 vCPU-hours."]}}